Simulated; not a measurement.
{"formula": "Sc2Ir6C", "space_group": "Fm-3m", "property": "orbital make-up of the electronic states", "method": {"name": "r²SCAN, with Löwdin's projections of the states", "program": "our DFT code", "known_error": "In our tests on 61 crystals, our DFT code and VASP agreed within 0.05 eV on a centre and 1 point on a share nine times in ten, but another choice of orbitals often changes a share by 10 to 60% of itself, and typically moves a centre by 0.1 eV, or by 0.3 for an early metal's d and 0.7 for a metal's p."}, "notes": ["Our DFT code projects the states on free atoms' orbitals, made orthogonal by Löwdin's method, and our own script averages over energy, so counts and shares are approximate.", "A shell's centre is the mean energy of the middle 80% of its filled states, over all its element's atoms, and its marks are the means around their 10% and 90% points. Its count includes its share of the bonds, so a formally empty shell has one too.", "Energies are from the Fermi level, and states are counted down to −12 eV, or −17 for Sc 3d and C 2p. A shell may have gaps between its marks, so its centre is a mean and needn't be a level. Weight in a distant band can pull a mark far out, and the centre too.", "Densities of states are of both spins, and are converged to about 5%, except beside narrow peaks and in dips. Those at the Fermi level are averaged over about 0.1 eV, so beside a steep edge they take in its tail.", "The rest of the states lies in shells that aren't named, such as most elements' outer s, or in no orbital, as between the atoms. Most metals' empty p shells aren't projected on, so their neighbours' counts and shares take in part of that weight.", "The d shell of Sc is wide enough to take in part of the neighbours' states, so its weight in the filled states and at the Fermi level can be too high.", "These states are calculated without spin–orbit coupling, which would split Ir 5d."], "structure": {"cell": {"a": 7.982}, "sites": [["Sc", "8c", 0.25, 0.25, 0.25], ["Ir", "24e", 0.2566, 0, 0], ["C", "4a", 0, 0, 0]], "relaxed_in": "r²SCAN", "starting_structure": "a calculated one, made by putting other elements into a structure from the Materials Project or the Crystallography Open Database and relaxing it with the learned potential PET-OMat"}, "values": {"filled_shells": {"Sc 3d": {"electrons_per_atom": 1.9, "centre_eV": -2.89, "lower_mark_eV": -5.6, "upper_mark_eV": -0.8}, "Ir 5d": {"electrons_per_atom": 7.8, "centre_eV": -3.29, "lower_mark_eV": -5.9, "upper_mark_eV": -1.1}, "C 2p": {"electrons_per_atom": 3.3, "centre_eV": -7.01, "lower_mark_eV": -8.7, "upper_mark_eV": -2.5}}, "states_at_the_fermi_level_per_eV_per_atom": 0.32, "mean_states_per_eV_per_atom_in_ranges_from_the_fermi_level": {"−1.5 to 0 eV": 0.85, "−0.3 to 0 eV": 0.36, "0 to 0.3 eV": 0.31, "0 to 1.5 eV": 0.3}, "shares_at_the_fermi_level_percent": {"Ir 5d": 75, "Sc 3d": 8, "C 2p": 3, "the rest": 14}, "states_at_the_fermi_level_per_eV_per_atom_of_its_element": {"Sc 3d": 0.12, "Ir 5d": 0.36, "C 2p": 0.078}}, "ground_state": {"method": "r²SCAN", "program": "our DFT code", "energy_above_hull_meV_per_atom": 0, "magnetic_order": "none"}, "notes_on_the_results": {"notes": ["Within 1.5 eV of the Fermi level the density of states, per eV and atom and averaged over about 0.1 eV, is highest (1.68) at −1.25 eV. It stays above half of that from −2.78 to −0.93 eV, which reaches beyond those 1.5 eV. Within 1.5 eV of the Fermi level it is lowest (0.028) at +1.45 eV."]}, "run_times": {"this_property": ["Our DFT code, r²SCAN single point with density of states (9 atoms, 8×8×8 k-mesh, 14×14×14 k-mesh for the density of states): 25 s on 4 vCPUs (AMD EPYC)."]}}